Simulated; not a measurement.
{"formula": "Ba2Sr4Bi3F2", "space_group": "I4/mmm", "property": "relaxed structure and formation energy", "method": {"name": "r²SCAN+rVV10", "program": "our DFT code"}, "notes": ["A learned potential took the relaxation's first steps, and DFT finished it. No distortion of lower symmetry was looked for, except any that an order of spins or orbitals brings, so the crystal may be unstable against one.", "The values with spin–orbit coupling rest on a further run, with no atom moved and the spins started along c. All the others leave it out. In our tests on six compounds, our DFT code and VASP differed by 0.01 eV per atom on average in the coupling's effect on the formation energy.", "The hull is built from a list of measured and predicted phases of these elements, in the same method. Most of those were relaxed by a learned potential and then loosely by DFT, which in a few left the potential's cell as it was.", "Without spin–orbit coupling, which lowers free atoms of Tl, Pb, Bi and Po, the cohesive energy is too high.", "The states at the Fermi level are averaged over about 0.1 eV.", "A label such as Bi1 counts that element's sites, in the structure's order.", "The formation energy is relative to bcc Ba, fcc Sr (ferromagnetic in r²SCAN+rVV10, unlike the real metal; the moments lower that metal by about 8 meV per Sr atom), rhombohedral Bi and F₂ molecules.", "Our list of phases has no other structure of this formula, so none was compared."], "caution": "Some of these results are doubtful; see the notes after them.", "values": {"formation_energy_eV_per_atom": -1.921, "energy_above_hull_meV_per_atom": 62, "cohesive_energy_eV_per_atom": 3.89, "band_gap_eV": 0.0, "states_at_fermi_level_per_eV_per_atom": 0.46, "unenhanced_sommerfeld_coefficient_mJ_per_K2_per_mol_of_atoms": 1.08, "density_g_per_cm3": 5.91, "volume_Å3_per_atom": 32.94, "magnetic_order": "ferromagnetic", "kind_of_order_is_decided_in_this_method": false, "net_moment_μB_per_formula_unit": 0.65, "formation_energy_with_spin_orbit_eV_per_atom": -1.903, "band_gap_with_spin_orbit_eV": 0.0, "states_at_fermi_level_with_spin_orbit_per_eV_per_atom": 0.46, "dimensions_of_bonding": 3, "is_polar": false, "nearest_neighbours_Å": {"Sr–F": 2.58, "Ba–F": 3.03, "Sr–Bi": 3.4}, "neighbours": {"Ba": "1 F at 3.03 Å and 5 Bi (1 at 3.61 and 4 at 3.75 Å)", "Sr": "2 F at 2.58 Å (168° apart) and 4 Bi (2 at 3.40 and 2 at 3.50 Å)", "Bi1": "8 Sr at 3.40 Å [cube]", "Bi2": "4 Sr at 3.50 Å and 5 Ba (1 at 3.61 and 4 at 3.75 Å)", "F": "4 Sr at 2.58 Å and 1 Ba at 3.03 Å [FSr₄Ba square pyramid]"}, "shortest_distances_of_other_pairs_Å": {"Sr–Sr": 3.63}, "lowest_mixture_of_other_formulas": [{"formula": "Sr5Bi3", "space_group": "P6_3/mcm", "share_of_atoms": 0.436, "formation_energy_eV_per_atom": -1.096, "structure_is_from": "the Materials Project"}, {"formula": "Ba5Bi3", "space_group": "P6_3/mcm", "share_of_atoms": 0.291, "formation_energy_eV_per_atom": -1.155, "structure_is_from": "the Materials Project"}, {"formula": "SrF2", "space_group": "Fm-3m", "share_of_atoms": 0.273, "formation_energy_eV_per_atom": -4.284, "structure_is_from": "the Materials Project"}], "energy_above_that_mixture_meV_per_atom": 62}, "structure": {"cell": {"a": 5.139, "c": 27.444}, "sites": [["Ba", "4e", 0, 0, 0.299], ["Sr", "8g", 0, 0.5, 0.0809], ["Bi", "2a", 0, 0, 0], ["Bi", "4e", 0, 0, 0.1674], ["F", "4e", 0, 0, 0.4094]], "relaxed_in": "r²SCAN+rVV10", "before_relaxation": {"source": "a calculated one from the Alexandria database", "space_group": "I4/mmm", "cell": {"a": 5.22, "c": 27.81}, "sites": [["Ba", "4e", 0, 0, 0.2985], ["Sr", "8g", 0, 0.5, 0.081], ["Bi", "2a", 0, 0, 0], ["Bi", "4e", 0, 0, 0.1672], ["F", "4e", 0, 0, 0.4112]]}}, "notes_on_the_results": {"notes": ["The magnetic order is undecided, since no order with opposed spins was tried. DFT often gives a metal weak moments that the real one lacks, so this one's may not be real."], "on_the_method": {"known_error": "On compounds with a large volume per atom in our tests, it missed measured formation enthalpies by 0.06 eV per atom and volumes by 1.7% on average. Its competing phases and elements may have used any of our builds. Put on one zero, their energies agreed within 0.13 meV per atom in nine of ten, but about one magnetic run in fifty ended in another state."}}, "run_times": {"relaxation_and_ground_state": ["The learned potential PET-MAD, first guess at the structure, which DFT may not use (11 atoms): 17 s on 4 vCPUs (Intel Xeon).", "Our DFT code, r²SCAN+rVV10 single point, 5 runs (11 atoms): from 10 s (100 k-points, light settings) to 26 s (256 k-points) on 4 vCPUs (AMD EPYC), summing to 86 s.", "Our DFT code, r²SCAN+rVV10 single point (11 atoms, 256 k-points, spin-polarised): 12 s on 16 vCPUs (AMD EPYC).", "Our DFT code, r²SCAN+rVV10 relaxation, 2 runs (11 atoms, 100 k-points): 15 s (6 steps) and 17 s (spin-polarised, 5 steps) on 16 vCPUs (AMD EPYC).", "Our DFT code, r²SCAN+rVV10 single point with band energies (11 atoms, 256 k-points, bands at 91 k-points, spin-polarised): 31 s on 16 vCPUs (AMD EPYC).", "Our DFT code, r²SCAN+rVV10 single point with density of states (11 atoms, 64 k-points, 512-point k-mesh for the density of states, spin-polarised): 13 s on 16 vCPUs (AMD EPYC).", "Our DFT code, r²SCAN+rVV10+SOC single point with density of states (11 atoms, 64 k-points, 512-point k-mesh for the density of states): 34 s on 16 vCPUs (AMD EPYC).", "Together these used 39 vCPU-minutes."]}}